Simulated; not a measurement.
{"formula": "RhPd14Sn", "space_group": "Amm2", "property": "plasma frequency and Fermi velocity", "method": {"name": "r²SCAN", "program": "The DFT code and BoltzTraP2 26.3.1", "known_error": "In our tests on 28 metals, its plasma frequencies missed the measured ones by 13% in the median and were mostly too high, most of all in the magnets Fe and FeSn, at 1.7 and 2.6 times the measured."}, "notes": ["BoltzTraP2 interpolated the bands from 7515 irreducible k-points. The sums over the Fermi surface are at 300 K, without spin–orbit coupling. The plasma frequency is Drude's, unscreened. All electrons are taken to have one mean free path λ, which isn't calculated. Correlations that make electrons heavier are left out.", "These are the figures of the magnetic order that is given, and can change much with that order.", "The remaining notes are on the crystal's structure and ground state.", "The magnetic orders were compared without spin–orbit coupling, which is strong on Rh, and can change which is lowest.", "r²SCAN can give a metal moments that are too large, or that the real one lacks, and can choose the wrong order."], "values": {"plasma_frequency_eV": 3.62, "rms_fermi_velocity_1e5_m_per_s": 2.52, "resistivity_times_mean_free_path_1e-16_ohm_m2": 11.8, "lowest_plasma_frequency_eV": 2.88, "highest_plasma_frequency_eV": 3.95, "resistivity_times_mean_free_path_along_best_axis_1e-16_ohm_m2": 9.8, "resistivity_times_mean_free_path_along_worst_axis_1e-16_ohm_m2": 18.6, "spin_polarisation_of_current_percent": 14}, "structure": {"cell": {"a": 9.091, "b": 5.551, "c": 9.617}, "sites": [["Rh", "2a", 0, 0, 0], ["Pd", "2b", 0.5, 0, 0.1663], ["Pd", "2b", 0.5, 0, 0.6669], ["Pd", "4c", 0.2495, 0, 0.8351], ["Pd", "4c", 0.2514, 0, 0.3341], ["Pd", "4d", 0, 0.2493, 0.7522], ["Pd", "4e", 0.5, 0.2498, 0.9166], ["Pd", "8f", 0.2484, 0.2489, 0.0837], ["Sn", "2a", 0, 0, 0.5005]], "relaxed_in": "r²SCAN", "starting_structure": "a calculated one from the Alexandria database"}, "ground_state": {"method": "r²SCAN", "program": "dft", "energy_above_hull_meV_per_atom": 43, "magnetic_order": "ferromagnetic"}, "notes_on_the_results": {"notes": ["The plasma frequency is 3.95 eV along b, 3.94 along c and 2.88 along a, with a root mean square of 3.62.", "The resistivity times λ is 9.80 × 10⁻¹⁶ Ω m² along b, 10.1 along c and 18.6 along a, with a harmonic mean of 11.8.", "The mean plasma frequency is 2.73 eV for the majority spin and 2.38 eV for the minority spin, which add in squares. In these sums the two spins have 0.24 and 0.95 states per eV and atom, with root-mean-square velocities of 4.23 and 1.86 × 10⁵ m/s. With one relaxation time, the current's spin polarisation is 14%, in favour of the majority spin."]}, "run_times": {"this_property": ["r²SCAN single point with band energies, 57 runs (16 atoms, 960 k-points, spin-polarised): from 87 s (bands at 253 k-points) to 5.7 min (bands at 269 k-points) on 16 vCPUs, summing to 3.4 h.", "BoltzTraP2, band interpolation and Boltzmann transport, 5 runs (16 atoms, 44 bands): from 9 s (65 irreducible k-points) to 85 s (2,778 irreducible k-points) on 4 vCPUs (Intel Xeon), summing to 2.6 min.", "BoltzTraP2, band interpolation and Boltzmann transport (16 atoms, 44 bands, 7,515 irreducible k-points): 3.7 min on 32 vCPUs (Intel Xeon).", "Together these used 57 vCPU-hours."]}}